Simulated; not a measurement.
{"formula": "Zr2N2Te", "space_group": "Immm", "property": "band gap under pressure", "method": {"name": "r²SCAN, from cells of slightly less and more volume with the shape and atoms relaxed, at 0 K", "program": "dft", "known_error": "In our tests of r²SCAN on nine mostly stiff crystals without moments, the gap's dE/d ln V was on average 1.0 eV from the measured one and its dE/dP 7 meV per GPa, though a soft crystal's error per GPa can be many times that."}, "notes": ["The slopes leave out spin–orbit coupling, which can change them."], "caution": "The crystal's structure or ground state is in some doubt; see the notes after the results.", "values": {"gap_slope_with_pressure_meV_per_GPa": 30.9, "gap_slope_with_log_volume_eV": -3.57, "least_direct_gap_slope_with_log_volume_eV": -3.32, "hydrostatic_bulk_modulus_GPa": 116}, "structure": {"cell": {"a": 3.742, "b": 4.121, "c": 12.75}, "sites": [["Zr", "4i", 0, 0, 0.1831], ["N", "4j", 0.5, 0, 0.2679], ["Te", "2b", 0, 0.5, 0.5]], "relaxed_in": "r²SCAN", "starting_structure": "a calculated one from the Alexandria database"}, "ground_state": {"method": "r²SCAN", "program": "dft", "energy_above_hull_meV_per_atom": 18, "band_gap_eV": 0.69, "band_gap_with_spin_orbit_eV": 0.69, "magnetic_order": "none"}, "notes_on_the_results": {"notes": ["With 2% less and more volume (steps of 0.02 in ln V), and the shape and atoms relaxed, the pressure changes by +2.41 and −2.21 GPa, which is a bulk modulus of 116 GPa. Each 1% of volume changes a by 0.26%, b by 0.30% and c by 0.44%.", "The r²SCAN gap changes by +70 meV when squeezed and by −73 meV when stretched, so dE/d ln V is −3.57 eV and dE/dP is 30.9 meV per GPa.", "The least direct gap changes by +64 meV when squeezed and by −69 meV when stretched, so its dE/d ln V is −3.32 eV and its dE/dP is 28.7 meV per GPa.", "The remaining notes are on the crystal's structure and ground state.", "The crystal lies 18 meV per atom above another structure of this formula, one built by analogy with a form of Zr₂N₂Se, in space group P6_3/mmc.", "Without spin–orbit coupling, a narrow gap in r²SCAN of a compound of Sb, Te, Hg or Tl can be too wide as well as too narrow."]}, "run_times": {"this_property": ["r²SCAN relaxation in a fixed cell, 6 runs (5 atoms, 392 k-points): from 9 s (1 step) to 18 s (4 steps) on 4 vCPUs (Intel Xeon), summing to 82 s.", "r²SCAN single point with band energies, 3 runs (5 atoms, 240 k-points): from 7 s (bands at 64 k-points) to 7 s (bands at 44 k-points) on 4 vCPUs (Intel Xeon), summing to 21 s.", "Together these used 6.9 vCPU-minutes."]}}